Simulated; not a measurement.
{"formula": "Sc4Ni2GaGe4", "space_group": "C2/m", "property": "electric field gradients and quadrupole couplings", "method": {"name": "r²SCAN", "program": "our DFT code", "known_error": "In our tests on 74 crystals, 83 quadrupole couplings of various elements lay typically 10% from the measured ones, and within 25% four times in five, though small ones can be far off."}, "notes": ["The gradients are for atoms at rest. Vzz is the tensor's principal value of largest size. A coupling is the size of eQVzz/h, for the isotope's tabulated quadrupole moment Q (Stone, IAEA, INDC(NDS)-0833, 2021). A site's number counts its element's sites in the structure's order.", "The gradient at Ni is less sure than the known error says. In our repeats of gradients over 0.3 × 10²¹ V/m² that passed our other checks, our DFT code's and VASP's sizes differed by over a quarter at 17 of 48 sites of Ni and 12 of 44 of Ir, against 4% of all others."], "caution": "Some of these results are doubtful; see the notes after them.", "values": {"sites": {"Sc1": {"Vzz_1e21_V_per_m2": -2.33, "asymmetry": 0.82, "isotope": "45Sc", "quadrupole_coupling_size_MHz": 12.4, "highest_NQR_line_MHz": 2.46}, "Sc2": {"Vzz_1e21_V_per_m2": -2.19, "asymmetry": 0.81, "isotope": "45Sc", "quadrupole_coupling_size_MHz": 11.7, "highest_NQR_line_MHz": 2.32}, "Ni": {"Vzz_1e21_V_per_m2": -1.05, "asymmetry": 0.59, "isotope": "61Ni", "quadrupole_coupling_size_MHz": 4.13, "highest_NQR_line_MHz": 2.18}, "Ga": {"Vzz_1e21_V_per_m2": -3.94, "asymmetry": 0.63, "Vzz_axis": "along b", "isotope": "69Ga", "quadrupole_coupling_size_MHz": 16.3, "highest_NQR_line_MHz": 8.67}, "Ge1": {"Vzz_1e21_V_per_m2": -7.27, "asymmetry": 0.77, "isotope": "73Ge", "quadrupole_coupling_size_MHz": 34.4, "highest_NQR_line_MHz": 5.45}, "Ge2": {"Vzz_1e21_V_per_m2": 10.8, "asymmetry": 0.03, "isotope": "73Ge", "quadrupole_coupling_size_MHz": 51.1, "highest_NQR_line_MHz": 8.52}}}, "structure": {"cell": {"a": 14.511, "b": 3.999, "c": 6.656, "beta": 107.88}, "sites": [["Sc", "4i", 0.3461, 0, 0.0652], ["Sc", "4i", 0.4147, 0, 0.6214], ["Ni", "4i", 0.2229, 0, 0.6204], ["Ga", "2a", 0, 0, 0], ["Ge", "4i", 0.068, 0, 0.6648], ["Ge", "4i", 0.1946, 0, 0.2431]], "relaxed_in": "r²SCAN", "starting_structure": "a guess, made by putting other elements into another crystal's structure, and relaxing or resizing it with learned potentials"}, "ground_state": {"method": "r²SCAN", "program": "our DFT code", "energy_above_hull_meV_per_atom": 4, "magnetic_order": "none"}, "notes_on_the_results": {"notes": ["By Löwdin's projections, Ga's p orbital along the axis of Vzz holds 0.97 electrons, and the two across it 0.72 each on average. These counts move charge from anions to cations, so they compare only between sites with like neighbours, and to about 0.03 electron. In our tests such counts followed large changes of a gradient, but not always those of about 10%.", "At Sc1, Sc2, Ni, Ge1 and Ge2, a coarser mesh of k-points may change the gradient by up to a quarter, or by 0.04 × 10²¹ V/m² where it is small.", "Where the asymmetry is near 1, Vzz's sign and axis say little."]}, "run_times": {"this_property": ["Our DFT code, r²SCAN single point with electric field gradients, 2 runs (11 atoms): 12 s (540 k-points) and 18 s (1,024 k-points) on 16 vCPUs (AMD EPYC).", "Our DFT code, r²SCAN single point (11 atoms, 540 k-points): 21 s on 16 vCPUs (AMD EPYC).", "Together these used 14 vCPU-minutes."]}}